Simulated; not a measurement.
{"formula": "Y2Co7", "space_group": "R-3m", "property": "surface energy and work function", "of": {"face": "(0 0 0 1)", "termination": "half a plane of Co, with Y at 0.61 Å beneath it as cut"}, "method": {"name": "r²SCAN on a slab", "program": "dft", "known_error": "In our r²SCAN tests on four faces of Fe and Ni, work functions were 0.25 to 1.0 eV too low, and Fe's mean surface energy matched measurement; other magnets' are untested."}, "notes": ["Those differ slightly, which adds to the error of any difference between the runs, and can by itself fail a check.", "The slab was started in the crystal's magnetic order, and no other was tried at the face.", "The surface stress is rough: in our test on one face of a metal, it went from 0.8 to 1.9 N/m with the mesh and the thickness.", "The moments are sizes, for each element's outermost atoms, however deep those lie. Each is within a sphere whose radius is about 0.4 of its atom's shortest bond, so a change in that bond at the face changes the value by that alone.", "The cut leaves half of one plane on each side, and a face that ends in a whole plane can have very different values.", "The cut breaks 41.3 Y–Co (2.96 to 3.08 Å), 13.8 Co–Co (2.51 Å) and 13.8 Y–Y (3.14 Å) bonds per nm², for the two new faces together.", "The slab is bare and stoichiometric. A learned potential (PET-OMat) chose its cut and starting positions, from which r²SCAN relaxed it. A reconstruction may have been missed, and no other thickness was tried.", "The remaining notes are on the crystal's structure and ground state.", "r²SCAN puts the magnetic metals Cr, Fe and Co too low in energy beside many of their compounds, so one that has been made can seem unstable, most of all where that element is among its competing phases.", "r²SCAN can give a metal moments that are too large, or that the real one lacks, and can choose the wrong order."], "structure": {"cell": {"a": 5.018, "c": 35.619}, "sites": [["Y", "6c", 0, 0, 0.3504], ["Y", "6c", 0, 0, 0.4481], ["Co", "3a", 0, 0, 0], ["Co", "6c", 0, 0, 0.1145], ["Co", "6c", 0, 0, 0.2234], ["Co", "9d", 0.5, 0, 0.5], ["Co", "18h", 0.1615, 0.8385, 0.9416]], "relaxed_in": "r²SCAN", "starting_structure": "a calculated one from the Materials Project", "slab": {"atoms": 36, "thickness_A": 11.9, "surface_cell": {"a": 5.02, "b": 8.69, "gamma": 90.0}}}, "values": {"surface_energy_J_per_m2": 1.57, "work_function_eV": 2.79, "tensile_surface_stress_averaged_over_directions_N_per_m": 4.2, "outer_atoms_move_out_from_slab_middle_A": {"Co": -0.38}, "moment_within_spheres_of_topmost_atoms_μB": {"Co": 1.92, "Y": 0.3}, "their_moment_within_spheres_in_the_crystal_μB": {"Co": 1.62, "Y": 0.31}}, "ground_state": {"method": "r²SCAN", "program": "dft", "energy_above_hull_meV_per_atom": 35, "magnetic_order": "ferromagnetic"}, "notes_on_the_results": {"notes": ["Another cut of this face gives 1.66 J/m², as the mean of its two sides."]}, "run_times": {"this_property": ["The learned potential PET-OMat, first guess at the structure, which DFT may not use (18 atoms): 10 s on 4 vCPUs (Intel Xeon).", "The learned potential PET-OMat, screening and relaxations of candidate slabs, 3 runs (at most 96 atoms): from 50 s (1 face) to 5.0 min (13 faces) on 16 vCPUs (AMD EPYC), summing to 7.1 min.", "r²SCAN relaxation in a fixed cell (18 atoms, 64 k-points, spin-polarised, cell with vacuum, 5 steps): 2.2 min on 16 vCPUs (AMD EPYC).", "r²SCAN single point (18 atoms, 121 k-points, spin-polarised, cell with vacuum): 80 s on 16 vCPUs (AMD EPYC).", "r²SCAN single point, 5 runs (spin-polarised): from 97 s (18 atoms, 726 k-points) to 14 min (18 atoms, 880 k-points) on 16 vCPUs, summing to 30 min.", "r²SCAN single point (54 atoms, 55 k-points, spin-polarised, cell with vacuum): 5.5 min on 32 vCPUs (AMD EPYC).", "r²SCAN single point (54 atoms, 55 k-points, spin-polarised, cell with vacuum): 14 s on one H100 GPU.", "r²SCAN relaxation in a fixed cell, 2 runs (spin-polarised, cell with vacuum): 12 min (36 atoms, 40 k-points, 16 steps) and 18 min (54 atoms, 24 k-points, 6 steps) on 16 vCPUs.", "r²SCAN relaxation in a fixed cell (54 atoms, 24 k-points, spin-polarised, cell with vacuum, 7 steps): 16 s on one H100 GPU.", "r²SCAN relaxation in a fixed cell (54 atoms, 24 k-points, spin-polarised, cell with vacuum, 11 steps): 33 min on 16 vCPUs (AMD EPYC).", "r²SCAN single point (54 atoms, 55 k-points, spin-polarised, cell with vacuum): 15 min on 16 vCPUs (AMD EPYC).", "Together these used 35 vCPU-hours and 30 s of an H100.", "These runs were for 5 cuts of its faces together."]}}